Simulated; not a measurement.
{"formula": "Pd4Si", "space_group": "P4/nbm", "property": "orbital make-up of the electronic states", "method": {"name": "r²SCAN, with Löwdin's projections of the states", "program": "our DFT code", "known_error": "In our tests on 61 crystals, our DFT code and VASP agreed within 0.05 eV on a centre and 1 point on a share nine times in ten, but another choice of orbitals often changes a share by 10 to 60% of itself, and typically moves a centre by 0.1 eV, or by 0.3 for an early metal's d and 0.7 for a metal's p."}, "notes": ["Our DFT code projects the states on free atoms' orbitals, made orthogonal by Löwdin's method, and our own script averages over energy, so counts and shares are approximate.", "A shell's centre is the mean energy of the middle 80% of its filled states, over all its element's atoms, and its marks are the means around their 10% and 90% points. Its count includes its share of the bonds, so a formally empty shell has one too.", "Energies are from the Fermi level, and states are counted down to −12 eV, or −17 for Si 3p. A shell may have gaps between its marks, so its centre is a mean and needn't be a level. Weight in a distant band can pull a mark far out, and the centre too.", "Densities of states are of both spins, and are converged to about 5%, except beside narrow peaks and in dips. Those at the Fermi level are averaged over about 0.1 eV, so beside a steep edge they take in its tail.", "The rest of the states lies in shells that aren't named, such as most elements' outer s, or in no orbital, as between the atoms. Most metals' empty p shells aren't projected on, so their neighbours' counts and shares take in part of that weight."], "caution": "The crystal's structure or ground state is in some doubt; see the notes after the results.", "values": {"filled_shells": {"Pd 4d": {"electrons_per_atom": 9.3, "centre_eV": -2.96, "lower_mark_eV": -5.0, "upper_mark_eV": -1.0}, "Si 3p": {"electrons_per_atom": 2.5, "centre_eV": -4.75, "lower_mark_eV": -6.1, "upper_mark_eV": -1.4}}, "states_at_the_fermi_level_per_eV_per_atom": 0.4, "mean_states_per_eV_per_atom_in_ranges_from_the_fermi_level": {"−1.5 to 0 eV": 1.08, "−0.3 to 0 eV": 0.46, "0 to 0.3 eV": 0.34, "0 to 1.5 eV": 0.35}, "shares_at_the_fermi_level_percent": {"Pd 4d": 58, "Si 3p": 16, "the rest": 25}, "states_at_the_fermi_level_per_eV_per_atom_of_its_element": {"Pd 4d": 0.29, "Si 3p": 0.33}}, "structure": {"origin_choice": 2, "cell": {"a": 5.548, "c": 4.88}, "sites": [["Pd", "8m", 0.0788, 0.9212, 0.2586], ["Si", "2a", 0.25, 0.25, 0]], "relaxed_in": "r²SCAN", "starting_structure": "a calculated one from the Open Quantum Materials Database"}, "ground_state": {"method": "r²SCAN", "program": "our DFT code", "energy_above_hull_meV_per_atom": 39, "magnetic_order": "none"}, "notes_on_the_results": {"notes": ["Within 1.5 eV of the Fermi level the density of states, per eV and atom and averaged over about 0.1 eV, is highest (2.35) at −1.10 eV. It stays above half of that from −1.48 to −0.88 eV. Within 1.5 eV of the Fermi level it is lowest (0.31) at +0.25 eV.", "The remaining notes are on the crystal's structure and ground state.", "Another structure of this formula, one from Alexandria in space group Cmmm, lies 18 meV per atom below the crystal."]}, "run_times": {"this_property": ["Our DFT code, r²SCAN single point with density of states (10 atoms, 7×7×7 k-mesh, 2,016-point k-mesh for the density of states): 20 s on 16 vCPUs (AMD EPYC)."]}}